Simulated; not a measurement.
{"formula": "NiV(PO4)2", "space_group": "P2_1/m", "property": "band gap and magnetic moments under pressure", "method": {"name": "r²SCAN+U (U = 2.4 eV on Ni and 1 eV on V), from cells of slightly less and more volume with the shape and atoms relaxed, at 0 K", "program": "dft", "known_error": "In our tests of r²SCAN on nine mostly stiff crystals without moments, the gap's dE/d ln V was on average 1.0 eV from the measured one and its dE/dP 7 meV per GPa, though a soft crystal's error per GPa can be many times that, and those tests say nothing of a magnet's slopes."}, "notes": ["The remaining notes are on the crystal's structure and ground state.", "In our tests on oxides, the gap in r²SCAN with a U missed measured ones by 0.5 eV on average, and was about as often too wide as too narrow.", "r²SCAN+U can choose the wrong magnetic order, or give one to a crystal that really has none."], "caution": "Some of these results are doubtful; see the notes after them.", "values": {"gap_slope_with_pressure_meV_per_GPa": 10.9, "gap_slope_with_log_volume_eV": -0.77, "least_direct_gap_slope_with_log_volume_eV": -0.45, "log_moment_slope_with_log_volume": 0.04, "hydrostatic_bulk_modulus_GPa": 70.3}, "structure": {"cell": {"a": 4.769, "b": 5.768, "c": 9.713, "beta": 88.18}, "sites": [["Ni", "2e", 0.0543, 0.25, 0.232], ["V", "2e", 0.4678, 0.25, 0.7285], ["P", "2e", 0.5907, 0.25, 0.4069], ["P", "2e", 0.8776, 0.25, 0.9073], ["O", "2e", 0.1918, 0.25, 0.8649], ["O", "2e", 0.2793, 0.25, 0.3969], ["O", "2e", 0.6572, 0.25, 0.5653], ["O", "2e", 0.8391, 0.25, 0.0596], ["O", "4f", 0.2766, 0.5464, 0.1671], ["O", "4f", 0.2586, 0.539, 0.6613]], "relaxed_in": "r²SCAN+U (U = 2.4 eV on Ni and 1 eV on V)", "starting_structure": "a calculated one from the Materials Project"}, "ground_state": {"method": "r²SCAN+U", "program": "dft", "energy_above_hull_meV_per_atom": 45, "band_gap_eV": 1.39, "magnetic_order": "antiferromagnetic"}, "notes_on_the_results": {"notes": ["With 2% less and more volume (steps of 0.02 in ln V), and the shape and atoms relaxed, in the same magnetic order, the pressure changes by +1.46 and −1.36 GPa, which is a bulk modulus of 70.3 GPa. Each 1% of volume changes a by 0.30%, b by 0.47% and c by 0.24%, and the angles too.", "The r²SCAN+U gap changes by +16 meV when squeezed and by −15 meV when stretched, so dE/d ln V is −0.77 eV and dE/dP is 10.9 meV per GPa.", "The least direct gap changes by +8 meV when squeezed and by −10 meV when stretched, so its dE/d ln V is −0.45 eV and its dE/dP is 6.4 meV per GPa.", "The integral of the spin density's size, which is 0.27 μB per atom, changes by −0.08% when squeezed and by +0.09% when stretched, so d ln m/d ln V is 0.04.", "A slope of under 1 eV in the volume is within the method's error, so even its sign is unsure."]}, "run_times": {"this_property": ["r²SCAN+U relaxation in a fixed cell, 7 runs (48 atoms, 72 k-points, spin-polarised): from 74 s (4 steps) to 2.5 min (8 steps) on 16 vCPUs (AMD EPYC), summing to 13 min.", "r²SCAN+U single point with band energies, 3 runs (48 atoms, 72 k-points, spin-polarised): from 49 s (bands at 38 k-points) to 92 s (bands at 74 k-points) on 16 vCPUs (AMD EPYC), summing to 3.8 min.", "Together these used 4.4 vCPU-hours."]}}